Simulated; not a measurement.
{"material": "amorphous SiO₂/largely crystalline HfO₂ with an oxide layer of 75% Ge and 25% Sc", "family": "dipole layers between amorphous silica and largely crystalline hafnia", "design": {"dopant": "Ge", "codopant": "Sc", "share": 25}, "added_cations_1e14_per_cm2": {"Ge": 5.44, "Sc": 1.81}, "method": "Learned potentials made this structure. NEP89 quenched the two films, and PET-MAD relaxed them, and then, with every mass set to 25 u, melted the middle of the stack at 5000 K, held it at 3200 K for 4.5 ps, cooled it to 1400 K in 9 ps and then to 100 K, and relaxed it. r²SCAN at 500 eV (PAW, Γ point, dipole correction) then relaxed it for up to 12 steps, towards 0.12 eV/Å. Atoms tagged 0 stayed where the potentials put them, and those tagged 2 moved as one body. The undoped stacks' and crystalline oxides' values were calculated beforehand in the DFT code, with the same PAW files. A threshold shift is the vacuum step of a blank, which is the same stack with a layer of HfO₂, less this stack's.", "check_against_measurements": "This method missed its check: for six elements, differences between mean shifts were 0.32 V off, where 0.25 was allowed and predicting no change gives 0.44. That supports a large change's direction, and not its size. The other quantities are unchecked. No measured shift was compared for Ge. Measured with Sc alone, in other stacks: −0.05 V for a whole film of its oxide, with fixed charge taken out (Adachi et al., ECS Transactions 11(4), 157, 2007).", "limits": "There is no silicon channel, gate metal or fixed charge, and the layer was put at the interface by hand. The potentials have no explicit long-range electrostatics. PET-MAD's energies favour large dipoles more than r²SCAN's do, so it probably exaggerates differences between layers. The slab's free faces can set its gap. The melt's height is fixed by an assumed volume for each oxide, which the added thickness mostly repeats.", "note": "This is one small glass. Its step scatters from glass to glass by 0.6 to 1.2 V, depending on the layer, so only the mean of many is a prediction. A state's shares are as the DFT code divides it among the atoms, and another division would give other shares.", "zero_of_the_shifts": "The blank only adds HfO₂ to HfO₂, which should shift nothing, yet its vacuum step lies 0.26 ± 0.05 V from that of the stack with no layer, for an unknown cause. So the zero of these shifts is unsure by about that much, and those from the blank were mostly more negative than the measured ones. This layer's mean shift is negative from the blank and positive from the stack with no layer, so the calculation doesn't show which way it moves a threshold.", "threshold_shift_of_all_cells_V": {"mean": -0.176, "standard_error": 0.079, "cells": 125, "mean_from_the_stack_with_no_layer": 0.093}, "r2SCAN": {"vacuum_step_hafnia_less_silica_eV": -1.083, "slab_gap_eV": 3.515, "highest_filled_state_shares": {"O": 0.94, "Si": 0.0, "Hf": 0.05, "Ge": 0.0, "Sc": 0.0}, "lowest_empty_state_shares": {"O": 0.58, "Si": 0.01, "Hf": 0.09, "Ge": 0.29, "Sc": 0.03}, "threshold_shift_V": -0.502, "largest_force_left_eV_per_angstrom": 0.105, "dopants": {"Ge": {"effective_coordination_number": 3.86, "oxygen_bond_angstrom": 1.757, "share_of_its_oxygens_on_Si": 0.2, "share_of_its_oxygens_on_Hf": 0.55}, "Sc": {"effective_coordination_number": 4.9, "oxygen_bond_angstrom": 2.054, "share_of_its_oxygens_on_Si": 0.18, "share_of_its_oxygens_on_Hf": 0.64}}, "Si_O_Si_bridges": 45, "oxygens_on_one_Si": 6, "O_O_bonds": 0}, "structure_from_the_learned_potentials": {"cell_angstrom": [10.5, 10.5, 29.0], "elements": "O O Si O O O O Si O O O Si O O O Si O Si Si O O O O O O O Si O Si Si O O O Si O O Si O Si O Si O O O O Si O O Si O Si O O O O Si O O Si O O Si Si O O Si Si O Si Si O O O Hf O Hf O Hf Hf Hf Hf Hf O O O O O Hf O O O O O O O Hf O Hf O Hf O Hf O O Hf O Hf O Hf O O O Hf O O O O Hf O O O O O Hf O Hf Hf O O O Hf O Hf O O O O Hf O Hf O O O O O O O Ge Ge Ge O Ge O O O Ge O O O Sc O Sc Ge O O O O", "tags": "01110110011110011111010011011001010100000110011000001100011110110000110111122212122222121112121122212221112212111122212212121121121111112222212111111111111111111111111", "positions_angstrom": [[8.967, 6.445, 8.31], [9.937, 10.396, 13.061], [2.198, 2.865, 11.778], [4.976, 6.709, 9.947], [9.405, 0.626, 8.196], [7.368, 4.962, 11.814], [9.452, 4.808, 10.465], [9.169, 3.607, 6.442], [5.308, 5.463, 5.483], [3.762, 5.642, 12.126], [8.075, 0.151, 10.476], [7.566, 6.591, 11.844], [3.681, 8.063, 11.877], [7.286, 8.563, 8.074], [1.901, 3.538, 7.723], [0.64, 0.344, 12.076], [8.567, 2.519, 11.429], [2.035, 4.364, 9.107], [9.441, 10.392, 9.625], [2.8, 9.537, 9.838], [4.008, 9.13, 7.563], [3.634, 4.683, 9.235], [6.119, 5.39, 7.915], [0.86, 5.498, 8.984], [4.537, 10.45, 11.567], [7.06, 0.808, 12.892], [3.455, 10.267, 8.559], [8.823, 1.813, 14.876], [3.229, 9.503, 11.403], [6.698, 5.622, 6.364], [3.082, 10.198, 5.401], [0.185, 0.341, 10.528], [2.336, 0.606, 7.735], [10.267, 6.565, 13.621], [7.866, 4.524, 6.016], [1.119, 1.844, 12.388], [9.377, 0.523, 6.57], [7.292, 7.122, 6.008], [1.704, 3.716, 6.121], [3.676, 7.601, 5.268], [1.979, 0.696, 6.14], [1.95, 9.916, 12.281], [6.084, 7.087, 12.319], [3.804, 6.419, 7.447], [4.608, 0.813, 9.081], [2.485, 5.413, 13.102], [6.149, 1.96, 10.778], [8.884, 2.026, 6.117], [8.414, 7.812, 8.985], [9.402, 3.874, 8.027], [4.685, 5.792, 8.638], [0.396, 0.261, 5.992], [1.601, 3.603, 10.472], [2.425, 3.79, 13.102], [2.661, 4.949, 5.558], [9.754, 5.168, 8.932], [0.123, 4.007, 5.759], [9.515, 4.2, 13.131], [7.49, 1.332, 11.42], [1.009, 5.96, 12.714], [7.82, 7.333, 10.427], [7.172, 8.71, 6.44], [8.749, 4.091, 11.724], [3.575, 2.254, 11.219], [8.358, 9.813, 6.071], [4.127, 9.036, 5.946], [3.829, 6.07, 5.865], [2.122, 2.226, 5.564], [4.674, 6.853, 11.546], [4.714, 1.278, 10.645], [5.762, 9.239, 5.774], [9.622, 8.82, 9.29], [8.819, 7.306, 17.733], [7.708, 3.444, 18.386], [9.308, 2.279, 18.066], [3.993, 9.576, 22.198], [0.491, 5.695, 23.678], [2.24, 1.74, 23.301], [4.262, 8.539, 18.198], [7.488, 4.332, 22.208], [5.8, 6.188, 19.546], [2.241, 6.992, 23.306], [9.231, 5.742, 21.726], [7.493, 8.14, 23.732], [9.229, 0.491, 21.714], [0.491, 8.138, 23.728], [2.315, 2.385, 17.954], [0.49, 4.329, 22.203], [7.829, 3.998, 16.241], [0.721, 3.216, 16.05], [3.983, 4.626, 19.916], [5.744, 8.462, 21.917], [9.375, 4.843, 18.246], [2.24, 5.741, 21.722], [0.452, 7.043, 19.306], [0.055, 6.513, 17.046], [7.488, 2.887, 23.73], [7.49, 9.578, 22.198], [9.237, 3.216, 21.914], [9.028, 6.337, 19.711], [9.24, 8.462, 21.914], [0.489, 9.577, 22.199], [7.485, 0.445, 23.672], [0.736, 4.513, 20.134], [7.665, 8.909, 17.098], [0.462, 9.928, 20.103], [9.236, 1.741, 23.3], [5.739, 3.215, 21.916], [2.134, 0.598, 19.666], [5.742, 5.744, 21.724], [4.097, 9.764, 19.983], [5.91, 2.433, 15.102], [0.444, 3.412, 18.452], [7.443, 1.969, 19.728], [3.992, 0.442, 23.671], [2.242, 3.212, 21.911], [0.491, 2.885, 23.723], [9.225, 0.64, 19.577], [5.738, 0.492, 21.712], [3.991, 8.136, 23.728], [7.449, 4.712, 19.956], [2.241, 8.462, 21.914], [3.204, 1.332, 15.51], [5.742, 6.991, 23.31], [7.468, 9.978, 20.135], [4.158, 3.229, 18.514], [5.738, 1.738, 23.301], [7.374, 7.226, 20.126], [3.625, 3.928, 16.411], [0.482, 0.444, 23.671], [5.845, 0.626, 19.626], [8.761, 8.908, 15.411], [2.142, 6.026, 19.593], [3.812, 9.248, 16.123], [3.937, 7.157, 19.717], [8.821, 10.145, 17.923], [7.487, 5.695, 23.688], [9.239, 6.992, 23.31], [3.987, 2.884, 23.73], [3.991, 4.328, 22.205], [2.238, 0.489, 21.718], [5.623, 1.995, 17.817], [3.99, 5.694, 23.68], [5.734, 9.968, 17.889], [3.99, 1.793, 19.846], [3.576, 6.689, 17.294], [1.502, 5.162, 17.803], [3.804, 5.708, 15.927], [2.337, 2.646, 16.113], [6.122, 4.016, 15.948], [5.419, 5.431, 15.22], [2.06, 9.468, 16.344], [0.567, 1.87, 19.762], [6.637, 10.408, 15.521], [8.842, 6.856, 12.841], [7.266, 1.229, 14.559], [5.823, 4.492, 17.818], [10.086, 5.838, 15.134], [6.018, 7.516, 17.971], [4.96, 0.609, 16.294], [2.412, 9.95, 18.022], [9.512, 3.64, 14.992], [10.145, 9.458, 14.539], [0.406, 8.021, 13.938], [0.894, 10.383, 15.422], [1.197, 7.969, 16.587], [2.724, 5.973, 14.616]]}, "structure_after_r2SCAN": {"cell_angstrom": [10.5, 10.5, 29.0], "elements": "O O Si O O O O Si O O O Si O O O Si O Si Si O O O O O O O Si O Si Si O O O Si O O Si O Si O Si O O O O Si O O Si O Si O O O O Si O O Si O O Si Si O O Si Si O Si Si O O O Hf O Hf O Hf Hf Hf Hf Hf O O O O O Hf O O O O O O O Hf O Hf O Hf O Hf O O Hf O Hf O Hf O O O Hf O O O O Hf O O O O O Hf O Hf Hf O O O Hf O Hf O O O O Hf O Hf O O O O O O O Ge Ge Ge O Ge O O O Ge O O O Sc O Sc Ge O O O O", "tags": "01110110011110011111010011011001010100000110011000001100011110110000110111122212122222121112121122212221112212111122212212121121121111112222212111111111111111111111111", "positions_angstrom": [[8.967, 6.445, 8.31], [9.983, 10.428, 12.969], [2.257, 2.899, 11.776], [4.994, 6.737, 9.923], [9.405, 0.626, 8.196], [7.396, 4.977, 11.831], [9.457, 4.859, 10.459], [9.169, 3.607, 6.442], [5.308, 5.463, 5.483], [3.839, 5.637, 12.066], [8.124, 0.15, 10.46], [7.606, 6.607, 11.842], [3.733, 8.079, 11.898], [7.286, 8.563, 8.074], [1.901, 3.538, 7.723], [0.701, 0.385, 12.015], [8.607, 2.554, 11.351], [2.037, 4.372, 9.102], [9.484, 10.384, 9.611], [2.837, 9.52, 9.843], [4.008, 9.13, 7.563], [3.636, 4.69, 9.232], [6.119, 5.39, 7.915], [0.86, 5.498, 8.984], [4.581, 10.472, 11.559], [7.132, 0.874, 12.834], [3.455, 10.267, 8.559], [9.031, 1.881, 14.77], [3.282, 9.513, 11.403], [6.698, 5.622, 6.364], [3.082, 10.198, 5.401], [0.252, 0.368, 10.466], [2.336, 0.606, 7.735], [10.369, 6.621, 13.516], [7.866, 4.524, 6.016], [1.174, 1.876, 12.364], [9.377, 0.523, 6.57], [7.292, 7.122, 6.008], [1.704, 3.716, 6.121], [3.676, 7.601, 5.268], [1.979, 0.696, 6.14], [2.005, 9.96, 12.258], [6.129, 7.114, 12.313], [3.804, 6.419, 7.447], [4.608, 0.813, 9.081], [2.565, 5.447, 13.047], [6.191, 1.968, 10.712], [8.884, 2.026, 6.117], [8.414, 7.812, 8.985], [9.402, 3.874, 8.027], [4.685, 5.792, 8.638], [0.396, 0.261, 5.992], [1.63, 3.62, 10.477], [2.497, 3.821, 13.106], [2.661, 4.949, 5.558], [9.754, 5.168, 8.932], [0.123, 4.007, 5.759], [9.6, 4.228, 13.061], [7.539, 1.361, 11.352], [1.098, 5.978, 12.618], [7.819, 7.344, 10.419], [7.172, 8.71, 6.44], [8.777, 4.11, 11.7], [3.634, 2.292, 11.218], [8.358, 9.813, 6.071], [4.127, 9.036, 5.946], [3.829, 6.07, 5.865], [2.122, 2.226, 5.564], [4.728, 6.879, 11.527], [4.748, 1.296, 10.631], [5.762, 9.239, 5.774], [9.638, 8.808, 9.286], [9.047, 7.456, 17.606], [7.96, 3.627, 18.206], [9.546, 2.438, 17.896], [4.24, 9.76, 22.008], [0.739, 5.879, 23.488], [2.487, 1.924, 23.111], [4.473, 8.676, 18.039], [7.736, 4.516, 22.018], [6.023, 6.35, 19.391], [2.488, 7.176, 23.116], [9.478, 5.926, 21.536], [7.74, 8.324, 23.543], [9.476, 0.676, 21.525], [0.738, 8.322, 23.539], [2.552, 2.488, 17.795], [0.738, 4.513, 22.013], [8.02, 4.131, 16.072], [0.943, 3.314, 15.927], [4.234, 4.796, 19.736], [5.991, 8.646, 21.727], [9.626, 4.998, 18.065], [2.487, 5.925, 21.533], [0.707, 7.191, 19.121], [0.267, 6.641, 16.897], [7.736, 3.071, 23.54], [7.738, 9.762, 22.008], [9.484, 3.4, 21.724], [9.252, 6.52, 19.532], [9.487, 8.646, 21.724], [0.737, 9.761, 22.01], [7.732, 0.629, 23.482], [1.001, 4.674, 19.945], [7.854, 9.044, 16.983], [0.704, 10.092, 19.901], [9.484, 1.926, 23.11], [5.986, 3.4, 21.727], [2.374, 0.755, 19.471], [5.989, 5.928, 21.534], [4.309, 9.942, 19.798], [6.113, 2.555, 14.958], [0.688, 3.557, 18.279], [7.646, 2.145, 19.517], [4.239, 0.626, 23.481], [2.49, 3.397, 21.721], [0.738, 3.069, 23.534], [9.467, 0.804, 19.374], [5.985, 0.677, 21.523], [4.238, 8.321, 23.538], [7.696, 4.896, 19.77], [2.488, 8.646, 21.724], [3.388, 1.41, 15.349], [5.99, 7.175, 23.121], [7.706, 10.152, 19.938], [4.372, 3.36, 18.364], [5.986, 1.922, 23.111], [7.597, 7.399, 19.957], [3.834, 4.024, 16.249], [0.73, 0.629, 23.481], [6.068, 0.784, 19.437], [8.932, 8.924, 15.297], [2.395, 6.182, 19.392], [4.031, 9.328, 15.941], [4.178, 7.336, 19.584], [9.055, 10.294, 17.737], [7.735, 5.879, 23.498], [9.487, 7.177, 23.12], [4.235, 3.069, 23.54], [4.238, 4.513, 22.015], [2.485, 0.674, 21.528], [5.768, 2.088, 17.634], [4.238, 5.879, 23.49], [5.937, 10.086, 17.733], [4.223, 1.971, 19.721], [3.803, 6.775, 17.205], [1.74, 5.298, 17.603], [3.965, 5.81, 15.807], [2.557, 2.742, 15.953], [6.301, 4.137, 15.805], [5.577, 5.554, 15.083], [2.281, 9.573, 16.154], [0.809, 2.034, 19.598], [6.876, 10.524, 15.437], [8.912, 6.882, 12.792], [7.462, 1.346, 14.46], [6.042, 4.594, 17.65], [10.247, 5.908, 15.024], [6.236, 7.646, 17.799], [5.156, 0.697, 16.131], [2.644, 10.088, 17.822], [9.715, 3.707, 14.913], [10.295, 9.503, 14.431], [0.525, 8.075, 13.772], [1.069, 10.447, 15.25], [1.445, 8.061, 16.401], [2.832, 6.059, 14.534]]}, "run_times": ["melt and quench of 2 cells with the learned potential PET-MAD, 64 runs (167 atoms): 2,068 to 11,118 s each on 4 vCPUs (AMD EPYC, Intel Xeon).", "r²SCAN relaxation, 128 runs (167 atoms): 99 to 1,210 s each on 16 vCPUs (AMD EPYC, Intel Xeon).", "HSE06 single point, 4 runs (167 atoms): 429 to 736 s each on 16 vCPUs (AMD EPYC)."]}